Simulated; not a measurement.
{"formula": "CoPd2Te2", "space_group": "Ibam", "property": "surface energy and work function", "of": {"face": "(1 1 0)", "termination": "Pd, with Te at 0.64 Å beneath it as cut"}, "method": {"name": "r²SCAN on a slab", "program": "dft", "known_error": "In our r²SCAN tests on four faces of Fe and Ni, work functions were 0.25 to 1.0 eV too low, and Fe's mean surface energy matched measurement; other magnets' are untested."}, "notes": ["Those differ slightly, which adds to the error of any difference between the runs, and can by itself fail a check.", "The slab was started in the crystal's magnetic order, and no other was tried at the face.", "The surface stress is rough: in our test on one face of a metal, it went from 0.8 to 1.9 N/m with the mesh and the thickness.", "The moments are sizes, for each element's outermost atoms, however deep those lie. Each is within a sphere whose radius is about 0.4 of its atom's shortest bond, so a change in that bond at the face changes the value by that alone.", "The cut breaks 18.0 Pd–Pd (2.90 to 3.10 Å) and 18.0 Pd–Te (2.65 to 2.85 Å) bonds per nm², for the two new faces together.", "The slab is bare and stoichiometric. A learned potential (PET-OMat) chose its cut and starting positions, from which r²SCAN relaxed it. A reconstruction may have been missed, and no other thickness was tried.", "The values leave out spin–orbit coupling.", "The remaining notes are on the crystal's structure and ground state.", "r²SCAN puts the magnetic metals Cr, Fe and Co too low in energy beside many of their compounds, so this crystal's energy above the hull may be too high."], "caution": "The crystal's structure or ground state is in some doubt; see the notes after the results.", "values": {"surface_energy_J_per_m2": 0.86, "work_function_eV": 4.56, "tensile_surface_stress_averaged_over_directions_N_per_m": -0.2, "outer_atoms_move_out_from_slab_middle_A": {"Pd": -0.23}, "moment_within_spheres_of_topmost_atoms_μB": {"Co": 1.75}, "their_moment_within_spheres_in_the_crystal_μB": {"Co": 0.43}}, "structure": {"cell": {"a": 6.307, "b": 11.152, "c": 5.219}, "sites": [["Co", "4a", 0, 0, 0.25], ["Pd", "8j", 0.1319, 0.3935, 0], ["Te", "8j", 0.2163, 0.1422, 0]], "relaxed_in": "r²SCAN", "starting_structure": "a calculated one from the Materials Project", "slab": {"atoms": 40, "thickness_A": 11.0, "surface_cell": {"a": 6.92, "b": 10.11, "gamma": 72.9}}}, "ground_state": {"method": "r²SCAN", "program": "dft", "energy_above_hull_meV_per_atom": 72, "magnetic_order": "antiferromagnetic", "kind_of_order_is_decided_in_this_method": false}, "notes_on_the_results": {"notes": ["The remaining notes are on the crystal's structure and ground state.", "The magnetic order is undecided, since the lowest states are too close to rank with confidence. DFT often gives a metal weak moments that the real one lacks, so this one's may not be real."]}, "run_times": {"this_property": ["The learned potential PET-OMat, first guess at the structure, which DFT may not use (20 atoms): 9 s on 4 vCPUs (Intel Xeon).", "The learned potential PET-OMat, screening and relaxations of candidate slabs, 3 runs (at most 96 atoms): from 59 s (1 face) to 2.4 min (11 faces) on 16 vCPUs (Intel Xeon), summing to 4.6 min.", "r²SCAN relaxation in a fixed cell (40 atoms, 25 k-points, spin-polarised, cell with vacuum, 4 steps): 6 s on one H100 GPU.", "r²SCAN single point (40 atoms, 49 k-points, spin-polarised, cell with vacuum): 16 min on 16 vCPUs (AMD EPYC).", "r²SCAN single point (20 atoms, 588 k-points, spin-polarised): 8 s on one H100 GPU.", "r²SCAN relaxation in a fixed cell, 2 runs (40 atoms, spin-polarised, cell with vacuum): 5.2 min (24 k-points, 12 steps) and 9.8 min (36 k-points, 5 steps) on 16 vCPUs (AMD EPYC).", "r²SCAN single point, 4 runs (spin-polarised): from 2.4 min (20 atoms, 576 k-points) to 17 min (40 atoms, 64 k-points, cell with vacuum) on 16 vCPUs, summing to 25 min.", "Together these used 16 vCPU-hours and 14 s of an H100.", "These runs were for 3 cuts of its faces together."]}}